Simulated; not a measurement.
{"formula": "ZnInGaO4", "crystal": "ordered InGaZnO4", "space_group": "R3m", "property": "how much a point defect lowers the lattice thermal conductivity", "of": {"defect": "Sb on Zn's site", "site": "3a (0, 0, -0.0004)", "charge": 3, "unpaired_electrons": 0, "guest's_distance_from_that_site_in_r²SCAN_Å": 0.09, "masses_amu": {"Sb": 121.8, "Zn": 65.4}, "1e20_per_cm3_as_percent_of_the_atoms": 0.12}, "series": ["Defects on Zn's site in ordered InGaZnO4, at a charge of +3, as scatterers of heat", "Sb on Zn's site in ordered InGaZnO4, at each charge, as a scatterer of heat", "Sb on Zn's site in different crystals, at a charge of +3, as a scatterer of heat"], "method": {"programs": "VASP 6.6.1 for the forces, phono3py 4.13 for three-phonon scattering and the Boltzmann equation, FourPhonon 1.3 for four-phonon scattering, and our own scripts for the sum over the three lowest branches, isotope scattering (by Tamura's formula), relaxations, force constants and T-matrix", "steps": ["The defect's spin and starting structure were taken from a separate search of ours in VASP, among several structures. By that search's energies in r²SCAN, set against HSE06's band edges, this is its stable charge for Fermi levels from 0 to 2.21 eV above the valence-band top, in a gap of 3.03 eV.", "It was relaxed in r²SCAN in supercells of 63 and 175 sites, and from r²SCAN's structure in HSE06 and in PBEsol in 63, each at that method's own lattice constants, in a uniform background charge. Its distances and stretching constants are given for the large supercell in r²SCAN, and for the small one in the other two.", "In each of those, force constants were calculated for the guest and its first neighbours, and for any far-moved or spin-bearing atoms and their neighbours, by moves of ±0.02 Å, with symmetry used for equivalent atoms. In r²SCAN's small supercell that was done for the nearest 15 atoms, out to about the second neighbours, and every method takes the outer ones' part from there. HSE06 and PBEsol take the change from the small supercell to the large one from r²SCAN. Further out, to about 9 Å, the change in the force constants comes from the defect's strain and the pure crystal's third-order constants.", "Each phonon's rate of scattering is the T-matrix's, which holds to all orders for one defect in an endless crystal (after Mingo and others, 2010). It's averaged over the defect's orientations, multiplied by the concentration, and added to the phonon's other rates. A rate that is given for a frequency is a weighted mean over the phonons within about 12% of it, each scaled to it as the fourth power (or within about 20% and as the square, for the pure crystal's). So near a sharp resonance it can be far from the rate at that very frequency. Mass and bonds interfere, so their separate parts don't add up to the whole. A resonance here is a frequency at which one scattering channel's phase shift rises through an odd multiple of π/2, where that channel scatters as strongly as it can. It may be sharp or very broad, and is counted only if the shift goes on by at least 0.1π before it falls back. The shifts are found with the crystal's spectrum smoothed over about 0.2% of its highest frequency, so a resonance that needs a sharper feature of that spectrum, such as a flat band's edge, isn't counted. In 200 tests on coarser grids of frequencies and wavevectors, 96% gave the same result within 3%. In the others the lowest resonance moved by up to 60%, or was found on only one grid.", "The pure crystal was relaxed in each method, at 0 K and with no thermal expansion. HSE06's was relaxed in r²SCAN with the hybrid's change in the forces and stress added, as found in a supercell of 63 atoms.", "Its harmonic force constants come from moving each atom by ±0.02 Å, in r²SCAN in a supercell of 224 atoms. HSE06's and PBEsol's are those, plus the method's own difference from r²SCAN in 63 atoms. Each supercell has one k-point, away from Γ, and a cutoff of 420 eV. The dipoles' long-range part has VASP's Born charges in PBEsol, and the electronic permittivity in r²SCAN from our DFT code. It's multiplied by 1.07 in HSE06 and 0.89 in PBEsol, as fitted to their distant force constants.", "Its third- and fourth-order constants were fitted to the forces in small, randomly shaken supercells, in r²SCAN and in PBEsol. HSE06 has no fit of its own. It takes r²SCAN's, with the third order multiplied by 0.97, the ratio of the two methods' cubic forces in one shaken supercell.", "The conductivity is the lattice's alone, with three-phonon, four-phonon and natural isotope scattering, and is a mean over directions unless one is named. Relaxation times were summed over a mesh of 4,761 wavevectors, except in the three lowest branches, which our own script summed over 6,000 distinct ones that crowd towards Γ. There the three- and four-phonon rates are interpolated, with the three-phonon ones near Γ calculated on meshes two and four times as fine. For longer waves than were calculated, both are taken to fall as the square of the frequency. What the full solution of the Boltzmann equation adds to the relaxation times' result was taken from a mesh of 729 wavevectors, and the tunnelling between branches was added."], "known_error": "This method missed our pass mark against measurements at 300 K. For 11 impurities that give few free carriers, r²SCAN's added thermal resistivity is typically off by a factor of 1.6, either way, where the mark was 1.5. The worst three are off by 2.5 to 3, and the conductivity itself typically by 22%. Of 21 pairs of their samples that differ clearly, 15 are in the right order. A twelfth impurity gave no result. No oxide is in that check. It's much worse for dopants that give free carriers. For five in Si, 3C-SiC and GaN, the measured added resistivity is typically four times r²SCAN's, and can be far more, probably because the carriers' own scattering is left out. So these values aren't those of a crystal with that many free carriers. The change in the force constants is cut off beyond the nearest atoms, in every method alike. Against r²SCAN's own forces for a frozen sound wave, on ten dopants, that put the bonds' part of the scattering off by about 10% in the middle of the acoustic band, and by a typical factor of 1.5 (2.7 at worst) at the lowest frequencies tested, either way. Against published calculations of 12 defects, r²SCAN's added resistivity is within 40% for nine. For three shallow dopants it's about two to four times smaller than theirs, which we haven't explained."}, "results": {"r²SCAN": {"mean_conductivity_at_300_K_without_free_carriers_W_per_m_K": {"pure": 24.6, "1e17 per cm³": 24.6, "1e18 per cm³": 24.5, "1e19 per cm³": 23.5, "1e20 per cm³": 18.3, "1e21 per cm³": 10.1}, "defects_per_cm3_that_lower_it_by": {"a tenth": 2.4e+19, "half": 5.2e+20}, "with_1e20_defects_per_cm3": {"fall_at_300_K_percent": 26, "added_thermal_resistivity_at_300_K_m_K_per_kW": 14, "conductivity_at_300_K_with_part_of_the_scattering_W_per_m_K": {"the change of mass alone": 22.1, "the change of the bonds alone": 18.8}, "other_conductivities_W_per_m_K": {"across c, at 300 K": {"pure": 27.8, "with_defects": 20.3}, "along c, at 300 K": {"pure": 18.2, "with_defects": 14.4}, "at 200 K": {"pure": 43.5, "with_defects": 28.5}, "at 400 K": {"pure": 17.2, "with_defects": 13.7}, "at 600 K": {"pure": 10.6, "with_defects": 9.09}, "with boundaries that limit free paths to 20 nm, at 300 K": {"pure": 5.76, "with_defects": 4.55}, "with boundaries that limit free paths to 100 nm, at 300 K": {"pure": 10.4, "with_defects": 7.31}, "with boundaries that limit free paths to 1000 nm, at 300 K": {"pure": 17.0, "with_defects": 11.6}}, "below_which_half_of_the_heat_is_carried_by_relaxation_times_at_300_K": {"frequency_THz": {"pure": 1.7}, "free_path_nm": {"pure": 180}}, "mean_scattering_rates_of_phonons_at_300_K_per_ns": {"0.5 THz": {"by_the_defects": 0.052, "by_their_mass_alone": 0.0041, "by_their_bonds_alone": 0.048, "in_the_pure_crystal": 1.8}, "1 THz": {"by_the_defects": 1.2, "by_their_mass_alone": 0.08, "by_their_bonds_alone": 1.1, "in_the_pure_crystal": 8.0}, "1.5 THz": {"by_the_defects": 10, "by_their_mass_alone": 0.59, "by_their_bonds_alone": 9.6, "in_the_pure_crystal": 21}, "2 THz": {"by_the_defects": 68, "by_their_mass_alone": 3.5, "by_their_bonds_alone": 62, "in_the_pure_crystal": 37}, "3 THz": {"by_the_defects": 87, "by_their_mass_alone": 29, "by_their_bonds_alone": 75, "in_the_pure_crystal": 130}, "4 THz": {"by_the_defects": 110, "by_their_mass_alone": 37, "by_their_bonds_alone": 97, "in_the_pure_crystal": 170}}}, "lowest_resonance": {"frequency_THz": 2.4}, "the_guest's_neighbours": [{"to": "3 O", "distance_Å": 1.91, "stretching_constant_eV_per_Å2": 20.6}, {"to": "1 O", "distance_Å": 1.93, "stretching_constant_eV_per_Å2": 17.1}, {"to": "1 O", "distance_Å": 2.2, "stretching_constant_eV_per_Å2": 1.2}], "Zn's_neighbours_in_the_pure_crystal": [{"to": "1 O", "distance_Å": 1.97, "stretching_constant_eV_per_Å2": 5.5}, {"to": "3 O", "distance_Å": 2.0, "stretching_constant_eV_per_Å2": 4.9}, {"to": "1 O", "distance_Å": 2.52, "stretching_constant_eV_per_Å2": -0.7}], "principal_stiffnesses_against_moving_that_atom_alone_eV_per_Å2": {"Sb": [33.3, 41.3, 41.3], "Zn in the pure crystal": [10.4, 10.4, 11.0]}}, "HSE06": {"mean_conductivity_at_300_K_without_free_carriers_W_per_m_K": {"pure": 25.5, "1e17 per cm³": 25.5, "1e18 per cm³": 25.3, "1e19 per cm³": 24.2, "1e20 per cm³": 18.8, "1e21 per cm³": 10.3}, "defects_per_cm3_that_lower_it_by": {"a tenth": 2.3e+19, "half": 4.9e+20}, "with_1e20_defects_per_cm3": {"fall_at_300_K_percent": 26, "added_thermal_resistivity_at_300_K_m_K_per_kW": 14, "conductivity_at_300_K_with_part_of_the_scattering_W_per_m_K": {"the change of mass alone": 22.8, "the change of the bonds alone": 19.3}, "other_conductivities_W_per_m_K": {"across c, at 300 K": {"pure": 28.7, "with_defects": 20.8}, "along c, at 300 K": {"pure": 19.1, "with_defects": 14.8}, "at 200 K": {"pure": 44.8, "with_defects": 29.0}, "at 400 K": {"pure": 17.8, "with_defects": 14.0}, "at 600 K": {"pure": 11.0, "with_defects": 9.38}, "with boundaries that limit free paths to 20 nm, at 300 K": {"pure": 5.88, "with_defects": 4.64}, "with boundaries that limit free paths to 100 nm, at 300 K": {"pure": 10.7, "with_defects": 7.48}, "with boundaries that limit free paths to 1000 nm, at 300 K": {"pure": 17.4, "with_defects": 11.8}}, "below_which_half_of_the_heat_is_carried_by_relaxation_times_at_300_K": {"frequency_THz": {"pure": 1.7}, "free_path_nm": {"pure": 180}}, "mean_scattering_rates_of_phonons_at_300_K_per_ns": {"0.5 THz": {"by_the_defects": 0.058, "by_their_mass_alone": 0.0038, "by_their_bonds_alone": 0.055, "in_the_pure_crystal": 1.7}, "1 THz": {"by_the_defects": 1.3, "by_their_mass_alone": 0.073, "by_their_bonds_alone": 1.2, "in_the_pure_crystal": 8.2}, "1.5 THz": {"by_the_defects": 11, "by_their_mass_alone": 0.52, "by_their_bonds_alone": 11, "in_the_pure_crystal": 20}, "2 THz": {"by_the_defects": 70, "by_their_mass_alone": 2.7, "by_their_bonds_alone": 65, "in_the_pure_crystal": 35}, "3 THz": {"by_the_defects": 86, "by_their_mass_alone": 25, "by_their_bonds_alone": 79, "in_the_pure_crystal": 120}, "4 THz": {"by_the_defects": 110, "by_their_mass_alone": 40, "by_their_bonds_alone": 95, "in_the_pure_crystal": 170}}}, "lowest_resonance": {"frequency_THz": 2.4}, "the_guest's_neighbours": [{"to": "3 O", "stretching_constant_eV_per_Å2": 22.4}, {"to": "1 O", "distance_Å": 1.93, "stretching_constant_eV_per_Å2": 17.4}, {"to": "1 O", "stretching_constant_eV_per_Å2": 0.9}], "Zn's_neighbours_in_the_pure_crystal": [{"to": "1 O", "distance_Å": 1.98, "stretching_constant_eV_per_Å2": 5.2}, {"to": "3 O", "distance_Å": 2.0, "stretching_constant_eV_per_Å2": 4.9}, {"to": "1 O", "distance_Å": 2.54, "stretching_constant_eV_per_Å2": -0.8}], "principal_stiffnesses_against_moving_that_atom_alone_eV_per_Å2": {"Sb": [34.1, 44.9, 45.1], "Zn in the pure crystal": [10.7, 10.7, 10.9]}}, "PBEsol": {"mean_conductivity_at_300_K_without_free_carriers_W_per_m_K": {"pure": 23.3, "1e17 per cm³": 23.3, "1e18 per cm³": 23.2, "1e19 per cm³": 22.3, "1e20 per cm³": 17.7, "1e21 per cm³": 9.87}, "defects_per_cm3_that_lower_it_by": {"a tenth": 2.8e+19, "half": 5.7e+20}, "with_1e20_defects_per_cm3": {"fall_at_300_K_percent": 24, "added_thermal_resistivity_at_300_K_m_K_per_kW": 14, "conductivity_at_300_K_with_part_of_the_scattering_W_per_m_K": {"the change of mass alone": 21.0, "the change of the bonds alone": 18.2}, "other_conductivities_W_per_m_K": {"across c, at 300 K": {"pure": 26.2, "with_defects": 19.5}, "along c, at 300 K": {"pure": 17.5, "with_defects": 14.2}, "at 200 K": {"pure": 41.0, "with_defects": 27.6}, "at 400 K": {"pure": 16.3, "with_defects": 13.2}, "at 600 K": {"pure": 10.2, "with_defects": 8.84}, "with boundaries that limit free paths to 20 nm, at 300 K": {"pure": 5.48, "with_defects": 4.37}, "with boundaries that limit free paths to 100 nm, at 300 K": {"pure": 9.81, "with_defects": 7.07}, "with boundaries that limit free paths to 1000 nm, at 300 K": {"pure": 16.0, "with_defects": 11.3}}, "below_which_half_of_the_heat_is_carried_by_relaxation_times_at_300_K": {"frequency_THz": {"pure": 1.6}, "free_path_nm": {"pure": 190}}, "mean_scattering_rates_of_phonons_at_300_K_per_ns": {"0.5 THz": {"by_the_defects": 0.052, "by_their_mass_alone": 0.0045, "by_their_bonds_alone": 0.047}, "1 THz": {"by_the_defects": 1.1, "by_their_mass_alone": 0.088, "by_their_bonds_alone": 1.0, "in_the_pure_crystal": 8.4}, "1.5 THz": {"by_the_defects": 9.2, "by_their_mass_alone": 0.66, "by_their_bonds_alone": 8.5, "in_the_pure_crystal": 22}, "2 THz": {"by_the_defects": 63, "by_their_mass_alone": 4.5, "by_their_bonds_alone": 55, "in_the_pure_crystal": 40}, "3 THz": {"by_the_defects": 85, "by_their_mass_alone": 38, "by_their_bonds_alone": 65, "in_the_pure_crystal": 120}, "4 THz": {"by_the_defects": 100, "by_their_mass_alone": 30, "by_their_bonds_alone": 90, "in_the_pure_crystal": 190}}}, "lowest_resonance": {"frequency_THz": 2.4}, "the_guest's_neighbours": [{"to": "3 O", "distance_Å": 1.93, "stretching_constant_eV_per_Å2": 18.8}, {"to": "1 O", "distance_Å": 1.95, "stretching_constant_eV_per_Å2": 15.5}, {"to": "1 O"}], "Zn's_neighbours_in_the_pure_crystal": [{"to": "1 O", "distance_Å": 1.97, "stretching_constant_eV_per_Å2": 5.4}, {"to": "3 O", "distance_Å": 2.0, "stretching_constant_eV_per_Å2": 4.7}, {"to": "1 O", "distance_Å": 2.52, "stretching_constant_eV_per_Å2": -0.7}], "principal_stiffnesses_against_moving_that_atom_alone_eV_per_Å2": {"Sb": [31.5, 37.8, 38.0], "Zn in the pure crystal": [10.0, 10.0, 10.5]}}}, "structure": {"host": {"cell_in_Å": {"r²SCAN": {"a": 3.317, "c": 25.809}, "HSE06": {"a": 3.313, "c": 25.837}, "PBEsol": {"a": 3.317, "c": 25.791}}, "sites_in_r²SCAN": [["Zn", "3a", 0.0, 0.0, -0.0004], ["In", "3a", 0.0, 0.0, 0.2153], ["Ga", "3a", 0.0, 0.0, 0.4313], ["O", "3a", 0.0, 0.0, 0.0973], ["O", "3a", 0.0, 0.0, 0.3548], ["O", "3a", 0.0, 0.0, 0.507], ["O", "3a", 0.0, 0.0, 0.9232]], "starting_structure": "a calculated one from the Materials Project"}, "the_guest's_place_in_r²SCAN_as_fractions_of_the_cell": [0.0, 0.0, 0.003], "nearby_atoms_in_r²SCAN_in_Å_from_the_guest_with_x_along_a_and_y_in_the_plane_of_a_and_b": [["Sb", 0.0, 0.0, 0.0], ["O", -1.63, -0.94, 0.35], ["O", 0.0, 1.88, 0.35], ["O", 1.63, -0.94, 0.35], ["O", 0.0, 0.0, -1.93], ["O", 0.0, 0.0, 2.2], ["Ga", -1.7, -0.98, 2.59], ["Ga", 0.0, 1.97, 2.59], ["Ga", 1.7, -0.98, 2.59], ["Zn", 1.69, -3.02, -0.15], ["Zn", 1.77, 2.98, -0.15], ["Zn", -1.77, 2.97, -0.15], ["Zn", 3.46, 0.05, -0.15], ["Zn", -3.46, 0.05, -0.15], ["Zn", -1.69, -3.02, -0.15]]}, "notes": {"on all the methods": ["These values are for this defect alone, spread at random, with no clusters or precipitates. The higher concentrations may be far more than the crystal can dissolve.", "A charged defect comes with free carriers or with other defects that balance its charge, and their own scattering is left out, as is any heat that carriers conduct. For a shallow dopant, the free carriers can scatter more than the dopant does.", "The charge's pull on the ions is included only within the supercell. In 16 tests in r²SCAN, carrying it on to 11 Å by Coulomb's law typically raised the added resistivity by about 10% (from −4 to +21%), so it's probably a little low here, unless other charges screen that pull. The rates at the lowest frequencies typically rose by half, and at most nearly threefold, while some others fell. In 56 more tests it moved the lowest resonance by over 10% in about a tenth, and at most by a factor of two.", "In r²SCAN the defect has less symmetry in the small supercell than in the large one. So where HSE06 and PBEsol split neighbours or stiffnesses that are alike in r²SCAN, that's probably their small supercell's doing.", "Spin–orbit coupling is left out.", "In r²SCAN, the added resistivity at 1e20 per cm³ changes by 0.21% without the finest mesh of wavevectors, by relaxation times, and by 1.1% if the second neighbours' own force constants come from the strain alone.", "The real material's atoms are disordered, which scatters phonons strongly. This ordered model conducts much better, so a defect lowers its conductivity by a larger share.", "The pure crystal's own force constants and scattering rates were calculated once beforehand, in 1,491 core-hours, which the runs below leave out.", "VASP prints its BRMIX warning once in a charged cell's first, rough run, since that starts from neutral atoms' density. That one is harmless."]}, "run_times": ["r²SCAN relaxation in VASP (63 atoms): 1,425 s on 16 vCPUs (AMD EPYC).", "r²SCAN force constants in VASP, 2 runs (63 atoms): 2,493 to 4,113 s each on 16 vCPUs (AMD EPYC).", "the change in the force constants, and the supercell's stability, 4 runs: 1 to 2 s each on 4 vCPUs (AMD EPYC, Intel Xeon).", "r²SCAN relaxation in VASP (175 atoms): 1,585 s on 32 vCPUs (Intel Xeon).", "r²SCAN force constants in VASP, 4 runs (175 atoms): 2,524 to 3,387 s each on 32 vCPUs (AMD EPYC, Intel Xeon).", "the T-matrix, and the Boltzmann equation in phono3py, 3 runs: 205 to 310 s each on 16 vCPUs (AMD EPYC, Intel Xeon).", "the scattering's phase shifts, for any resonances, 3 runs: 53 to 102 s each on 16 vCPUs (AMD EPYC).", "HSE06 relaxation in VASP (63 atoms): 845 s on 16 vCPUs (Intel Xeon).", "HSE06 force constants in VASP, 5 runs (63 atoms): 1,380 to 2,887 s each on 16 vCPUs (AMD EPYC, Intel Xeon).", "PBEsol relaxation in VASP (63 atoms): 155 s on 16 vCPUs (Intel Xeon).", "PBEsol force constants in VASP (63 atoms): 800 s on 16 vCPUs (Intel Xeon)."]}